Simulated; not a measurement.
{"material": "amorphous SiO₂/largely crystalline HfO₂ with an oxide layer of Rb", "family": "dipole layers between amorphous silica and largely crystalline hafnia", "design": {"dopant": "Rb", "codopant": null, "share": 50}, "added_cations_1e14_per_cm2": {"Rb": 7.26}, "method": "Learned potentials made this structure. NEP89 quenched the two films, and PET-MAD relaxed them, and then, with every mass set to 25 u, melted the middle of the stack at 5000 K, held it at 3200 K for 4.5 ps, cooled it to 1400 K in 9 ps and then to 100 K, and relaxed it. r²SCAN at 500 eV (PAW, Γ point, dipole correction) then relaxed it for up to 12 steps, towards 0.12 eV/Å. Atoms tagged 0 stayed where the potentials put them, and those tagged 2 moved as one body. The undoped stacks' and crystalline oxides' values were calculated beforehand in the DFT code, with the same PAW files. A threshold shift is the vacuum step of a blank, which is the same stack with a layer of HfO₂, less this stack's.", "check_against_measurements": "This method missed its check: for six elements, differences between mean shifts were 0.32 V off, where 0.25 was allowed and predicting no change gives 0.44. That supports a large change's direction, and not its size. The other quantities are unchecked. No measured shift was compared for Rb.", "limits": "There is no silicon channel, gate metal or fixed charge, and the layer was put at the interface by hand. The potentials have no explicit long-range electrostatics. PET-MAD's energies favour large dipoles more than r²SCAN's do, so it probably exaggerates differences between layers. The slab's free faces can set its gap. The melt's height is fixed by an assumed volume for each oxide, which the added thickness mostly repeats.", "note": "This is one small glass. Its step scatters from glass to glass by 0.6 to 1.2 V, depending on the layer, so only the mean of many is a prediction. A state's shares are as the DFT code divides it among the atoms, and another division would give other shares.", "zero_of_the_shifts": "The blank only adds HfO₂ to HfO₂, which should shift nothing, yet its vacuum step lies 0.26 ± 0.05 V from that of the stack with no layer, for an unknown cause. So the zero of these shifts is unsure by about that much, and those from the blank were mostly more negative than the measured ones.", "threshold_shift_of_all_cells_V": {"mean": -2.166, "standard_error": 0.126, "cells": 112, "mean_from_the_stack_with_no_layer": -1.906}, "r2SCAN": {"vacuum_step_hafnia_less_silica_eV": 3.858, "slab_gap_eV": 0.421, "highest_filled_state_shares": {"Si": 0.0, "O": 0.95, "Hf": 0.05, "Rb": 0.0}, "lowest_empty_state_shares": {"Si": 0.33, "O": 0.63, "Hf": 0.0, "Rb": 0.05}, "threshold_shift_V": -5.106, "largest_force_left_eV_per_angstrom": 0.253, "dopants": {"Rb": {"effective_coordination_number": 4.38, "oxygen_bond_angstrom": 2.812, "share_of_its_oxygens_on_Si": 0.61, "share_of_its_oxygens_on_Hf": 0.5}}, "Si_O_Si_bridges": 45, "oxygens_on_one_Si": 6, "O_O_bonds": 0}, "structure_from_the_learned_potentials": {"cell_angstrom": [10.5, 10.5, 29.0], "elements": "Si O O O O O O Si O Si O O Si O Si Si O O O O O O O Si O Si Si Si O Si O O Si O Si O O O Si Si O O O O O O Si Si O O O O O O Si Si O O O O O Si Si O O O O Si O Si O Si Hf O O Hf O O Hf Hf Hf O O Hf O O Hf O O O O O O Hf Hf O O Hf O O O O O O O O Hf O O Hf O O Hf Hf O O Hf O O O O O O Hf O Hf O O O Hf O O O Hf Hf Hf Hf O O O O O Hf Hf Rb Rb O Rb Rb Rb Rb O O O Rb Rb", "tags": "111010101010111010011001010101100011111010010110000111001101001101000001211112221112221121212212111211121112221221221211222121111212212121212222111111111111", "positions_angstrom": [[7.517, 4.217, 11.88], [3.365, 9.797, 10.68], [3.12, 2.596, 15.152], [4.388, 4.452, 5.964], [10.394, 2.886, 11.543], [7.135, 4.186, 5.897], [1.986, 1.343, 11.507], [8.097, 5.47, 6.273], [7.089, 2.64, 11.95], [2.338, 1.19, 5.709], [6.43, 1.402, 9.691], [5.652, 2.505, 7.342], [5.644, 7.655, 9.531], [6.89, 6.633, 9.761], [1.046, 7.092, 12.623], [0.326, 8.301, 8.334], [8.311, 9.073, 11.632], [5.387, 7.601, 7.942], [7.51, 8.94, 6.875], [6.535, 0.202, 12.174], [1.136, 7.369, 14.158], [2.685, 3.723, 7.677], [7.8, 0.941, 7.466], [0.559, 1.642, 10.8], [9.202, 10.196, 5.32], [6.194, 1.493, 11.321], [0.176, 9.542, 5.651], [1.5, 2.743, 15.387], [9.549, 5.746, 5.572], [3.369, 0.914, 10.787], [0.097, 8.207, 11.854], [5.148, 8.707, 5.68], [6.307, 1.23, 8.114], [0.181, 9.492, 7.266], [2.862, 8.244, 10.42], [6.382, 5.15, 12.37], [9.626, 8.486, 9.391], [4.138, 7.307, 10.029], [7.321, 5.256, 9.059], [5.132, 10.328, 5.936], [8.872, 4.372, 12.866], [1.743, 5.409, 5.736], [5.978, 4.854, 8.178], [0.714, 5.451, 12.291], [0.517, 6.892, 7.544], [3.427, 1.73, 9.353], [10.469, 4.039, 12.716], [0.481, 6.482, 5.97], [0.49, 7.967, 5.184], [2.345, 2.781, 5.251], [3.814, 0.568, 5.391], [6.11, 9.007, 10.251], [1.71, 8.377, 9.25], [10.24, 0.224, 10.747], [2.765, 4.144, 6.106], [6.256, 7.944, 6.612], [7.913, 4.332, 10.23], [6.073, 8.23, 12.919], [8.501, 5.274, 7.848], [4.576, 1.652, 11.562], [6.557, 0.323, 5.274], [7.849, 10.387, 6.204], [6.686, 9.122, 11.81], [2.414, 7.407, 11.738], [1.267, 0.123, 5.079], [0.891, 2.305, 9.3], [5.297, 0.058, 7.562], [2.272, 2.344, 8.422], [1.971, 1.234, 7.292], [5.749, 4.013, 6.788], [7.004, 6.656, 5.993], [9.707, 9.14, 10.898], [9.907, 2.292, 23.486], [4.544, 7.879, 19.228], [7.726, 5.775, 18.13], [9.158, 5.888, 19.701], [1.27, 3.972, 16.392], [3.509, 4.041, 23.912], [2.067, 7.54, 22.39], [4.658, 5.79, 23.478], [1.118, 4.136, 18.472], [5.426, 0.842, 16.787], [2.32, 7.568, 20.328], [9.906, 5.792, 23.494], [5.907, 5.79, 21.894], [5.949, 0.539, 23.86], [9.142, 2.318, 19.874], [2.665, 4.003, 20.25], [8.758, 7.543, 23.921], [2.276, 9.705, 18.034], [8.761, 0.548, 23.92], [2.724, 2.278, 18.124], [8.759, 4.04, 23.916], [4.656, 9.287, 23.484], [8.953, 9.272, 19.514], [0.657, 9.285, 21.909], [10.11, 0.462, 19.79], [6.602, 4.102, 18.476], [5.318, 5.485, 19.087], [0.7, 4.043, 23.859], [7.63, 7.501, 20.208], [7.65, 4.001, 20.246], [10.462, 2.425, 18.268], [3.185, 9.288, 22.096], [10.062, 7.662, 19.551], [2.261, 0.628, 20.296], [4.35, 2.438, 16.794], [8.436, 2.293, 22.097], [0.701, 0.542, 23.859], [7.322, 7.542, 22.387], [2.571, 5.608, 18.22], [3.509, 7.54, 23.911], [9.908, 9.291, 23.496], [3.542, 6.008, 19.82], [8.436, 9.294, 22.11], [3.181, 5.79, 22.095], [6.397, 0.666, 18.627], [0.664, 2.291, 21.903], [5.796, 7.372, 16.573], [7.629, 0.604, 20.276], [0.655, 5.795, 21.907], [3.188, 2.289, 22.102], [5.95, 4.047, 23.859], [3.59, 2.113, 19.958], [3.51, 0.538, 23.915], [3.206, 9.317, 19.706], [7.201, 9.32, 18.305], [5.7, 3.855, 16.598], [10.193, 4.084, 20.119], [7.324, 0.543, 22.392], [7.755, 2.273, 18.273], [8.434, 5.793, 22.106], [5.949, 7.536, 23.855], [6.315, 7.367, 18.392], [7.32, 4.043, 22.387], [0.748, 0.559, 17.991], [4.656, 2.29, 23.491], [4.706, 0.275, 19.666], [5.91, 2.296, 21.908], [10.236, 5.438, 18.043], [0.7, 7.542, 23.868], [5.91, 9.286, 21.902], [2.071, 4.04, 22.386], [2.073, 0.539, 22.388], [4.661, 9.363, 15.035], [7.356, 6.527, 14.543], [5.199, 2.612, 18.86], [3.715, 5.794, 15.755], [9.89, 9.768, 14.703], [3.829, 4.802, 11.898], [9.762, 2.782, 7.114], [9.851, 9.745, 17.597], [0.682, 3.303, 13.975], [0.855, 1.334, 15.908], [8.954, 3.585, 16.065], [0.923, 7.494, 17.021]]}, "structure_after_r2SCAN": {"cell_angstrom": [10.5, 10.5, 29.0], "elements": "Si O O O O O O Si O Si O O Si O Si Si O O O O O O O Si O Si Si Si O Si O O Si O Si O O O Si Si O O O O O O Si Si O O O O O O Si Si O O O O O Si Si O O O O Si O Si O Si Hf O O Hf O O Hf Hf Hf O O Hf O O Hf O O O O O O Hf Hf O O Hf O O O O O O O O Hf O O Hf O O Hf Hf O O Hf O O O O O O Hf O Hf O O O Hf O O O Hf Hf Hf Hf O O O O O Hf Hf Rb Rb O Rb Rb Rb Rb O O O Rb Rb", "tags": "111010101010111010011001010101100011111010010110000111001101001101000001211112221112221121212212111211121112221221221211222121111212212121212222111111111111", "positions_angstrom": [[7.25, 4.277, 11.753], [3.233, 9.824, 10.752], [2.702, 3.11, 14.828], [4.388, 4.452, 5.964], [10.213, 3.072, 11.366], [7.135, 4.186, 5.897], [1.858, 1.459, 11.476], [8.097, 5.47, 6.273], [6.962, 2.68, 11.973], [2.338, 1.19, 5.709], [6.384, 1.44, 9.688], [5.652, 2.505, 7.342], [5.652, 7.698, 9.536], [6.933, 6.696, 9.708], [0.91, 7.231, 12.491], [0.326, 8.301, 8.334], [8.295, 9.055, 11.582], [5.387, 7.601, 7.942], [7.51, 8.94, 6.875], [6.556, 0.222, 12.129], [0.987, 7.403, 14.024], [2.685, 3.723, 7.677], [7.8, 0.941, 7.466], [0.439, 1.796, 10.754], [9.202, 10.196, 5.32], [6.114, 1.512, 11.325], [0.176, 9.542, 5.651], [1.109, 3.241, 15.209], [9.549, 5.746, 5.572], [3.247, 0.934, 10.82], [0.24, 8.549, 11.74], [5.148, 8.707, 5.68], [6.307, 1.23, 8.114], [0.181, 9.492, 7.266], [2.823, 8.252, 10.423], [6.002, 5.134, 12.021], [9.618, 8.554, 9.36], [4.147, 7.412, 10.02], [7.298, 5.287, 9.044], [5.132, 10.328, 5.936], [8.577, 4.594, 12.682], [1.743, 5.409, 5.736], [5.978, 4.854, 8.178], [0.348, 5.716, 11.971], [0.517, 6.892, 7.544], [3.39, 1.7, 9.364], [10.167, 4.314, 12.48], [0.481, 6.482, 5.97], [0.49, 7.967, 5.184], [2.345, 2.781, 5.251], [3.814, 0.568, 5.391], [6.164, 9.114, 10.094], [1.732, 8.394, 9.187], [10.071, 0.413, 10.628], [2.765, 4.144, 6.106], [6.256, 7.944, 6.612], [7.803, 4.272, 10.154], [5.896, 8.212, 12.641], [8.501, 5.274, 7.848], [4.496, 1.597, 11.594], [6.557, 0.323, 5.274], [7.849, 10.387, 6.204], [6.665, 9.154, 11.694], [2.344, 7.34, 11.658], [1.267, 0.123, 5.079], [0.878, 2.388, 9.249], [5.297, 0.058, 7.562], [2.272, 2.344, 8.422], [1.971, 1.234, 7.292], [5.749, 4.013, 6.788], [7.004, 6.656, 5.993], [9.67, 9.294, 10.838], [9.246, 3.058, 23.101], [4.049, 8.604, 18.898], [7.2, 6.538, 17.732], [8.609, 6.622, 19.36], [0.863, 4.551, 16.092], [2.848, 4.807, 23.528], [1.406, 8.306, 22.006], [3.997, 6.555, 23.094], [0.597, 4.888, 18.155], [5.009, 1.557, 16.404], [1.792, 8.319, 19.955], [9.244, 6.557, 23.11], [5.246, 6.556, 21.509], [5.288, 1.305, 23.475], [8.62, 3.074, 19.581], [2.112, 4.743, 19.868], [8.097, 8.309, 23.536], [1.848, 10.384, 17.722], [8.1, 1.314, 23.536], [2.27, 2.935, 17.771], [8.098, 4.806, 23.531], [3.995, 10.053, 23.1], [8.423, 10.015, 19.272], [-0.004, 10.051, 21.524], [9.545, 1.227, 19.603], [6.101, 4.868, 18.093], [4.755, 6.226, 18.612], [0.039, 4.809, 23.474], [7.049, 8.241, 19.838], [7.077, 4.787, 19.871], [9.997, 3.13, 18.013], [2.524, 10.054, 21.712], [9.506, 8.382, 19.256], [1.682, 1.388, 19.873], [3.928, 3.134, 16.483], [7.775, 3.059, 21.712], [0.04, 1.308, 23.474], [6.661, 8.308, 22.002], [2.007, 6.39, 17.909], [2.848, 8.306, 23.527], [9.247, 10.057, 23.111], [3.02, 6.757, 19.495], [7.774, 10.06, 21.725], [2.52, 6.556, 21.711], [5.908, 1.416, 18.297], [0.003, 3.056, 21.519], [5.349, 8.193, 16.194], [7.061, 1.38, 19.934], [-0.006, 6.56, 21.522], [2.527, 3.055, 21.718], [5.289, 4.812, 23.474], [3.093, 2.858, 19.621], [2.849, 1.304, 23.53], [2.754, 10.042, 19.406], [6.711, 10.082, 17.984], [5.234, 4.576, 16.158], [9.65, 4.852, 19.785], [6.662, 1.309, 22.008], [7.259, 3.022, 17.924], [7.773, 6.559, 21.721], [5.288, 8.302, 23.47], [5.81, 8.124, 18.045], [6.659, 4.809, 22.002], [0.348, 1.275, 17.925], [3.995, 3.056, 23.107], [4.192, 1.054, 19.309], [5.249, 3.062, 21.524], [9.698, 6.143, 17.676], [0.038, 8.308, 23.484], [5.249, 10.052, 21.517], [1.41, 4.805, 22.002], [1.412, 1.305, 22.003], [4.272, 10.064, 14.699], [6.756, 6.616, 14.596], [4.701, 3.375, 18.482], [3.187, 6.584, 15.583], [8.896, 10.574, 14.856], [3.496, 4.597, 12.573], [9.722, 2.814, 7.198], [9.4, 10.497, 17.449], [0.372, 3.659, 13.738], [0.414, 1.884, 15.741], [8.588, 4.005, 15.788], [0.388, 8.267, 16.746]]}, "run_times": ["melt and quench of 2 cells with the learned potential PET-MAD, 64 runs (156 atoms): 2,021 to 5,232 s each on 4 vCPUs (AMD EPYC, Intel Xeon).", "r²SCAN relaxation, 121 runs (156 atoms): 140 to 1,164 s each on 16 vCPUs (AMD EPYC, Intel Xeon).", "HSE06 single point, 4 runs (156 atoms): 389 to 1,005 s each on 16 vCPUs (AMD EPYC, Intel Xeon)."]}